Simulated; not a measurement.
{"formula": "NiPdGaF6", "space_group": "C2/c", "property": "lattice thermal conductivity", "of": {"temperature_K": 600}, "method": {"name": "the phonons' Boltzmann equation with three-phonon, four-phonon and isotope scattering but none by spins, and wave-like tunnelling between branches, on forces from r²SCAN+U", "program": "The DFT code, phono3py 4.13 and FourPhonon 1.3, with our own scripts for the force constants", "known_error": "In our test of r²SCAN near 300 K on 7 crystals with such strongly damped phonons, it was typically a factor of 1.4 from the measured value, and mostly too low. None of those was a metal or a magnet, or held hydrogen."}, "notes": ["The crystal is taken as perfectly ordered, and any mixing of its elements on one kind of site, as in a solid solution, would usually lower the conductivity, and greatly if their masses differ widely.", "The conductivity is a mean over directions, for the perfect lattice as it is at 0 K, whether or not that survives to this temperature.", "The force constants were fitted to the forces in 40 randomly displaced supercells, with Born charges found by perturbation theory with PBEsol+U, on the crystal as relaxed in that, with a U of 6.2 eV on Ni and 3.5 eV on Pd.", "The forces are those of the antiferromagnetic state that was calculated, at 0 K. Heat that the spins carry is left out, and so is their scattering of phonons. That scattering would lower the lattice's part, above all where the spins are disordered. In our test at 300 K, MnF₂, MnO and MnTe, and NiO and Fe₂O₃ with a U, came out at 0.7 to 1.4 times their measured conductivities, but Cr₂O₃ at 3.4 times.", "The strongest bonds set the cubic forces' share, which says little of a loosely held atom.", "The carriers' medians are weighted by the heat that each mode carries, and that of the free path needn't be the product of the other two. These medians follow whichever modes still carry the heat, so more scattering can raise them.", "The carriers' speed along a direction is only its part that way, and the figures that name no direction are of the mean.", "Branches are counted from the lowest at each wavevector.", "The phonons' mesh has 450 wavevectors, and a listed mode's share of the heat is that of all its equivalent wavevectors together. The modes nearest Γ also stand for the longer waves that the mesh misses, so their shares, and those of the lowest frequencies, depend on the mesh. The four-phonon rates are sampled at random, so the lifetime and share of a mode that is scattered mostly that way can be far off.", "Tunnelling between branches is in the conductivity, and is left out of the shares of the heat and of the medians.", "An element's sites are numbered in the order in which the structure lists them.", "The heat capacity and the diffusivity too are the vibrations' alone.", "Wavevectors q are in the reciprocal axes of the conventional cell.", "The remaining notes are on the crystal's structure and ground state.", "r²SCAN+U can choose the wrong magnetic order, or give one to a crystal that really has none."], "caution": "Some of these results are doubtful; see the notes after them.", "values": {"conductivity_W_per_m_K": 1.7, "conductivity_by_axis_W_per_m_K": {"a": 2.0, "b": 2.1, "c": 0.84}, "isotopically_pure_conductivity_W_per_m_K": 1.7, "conductivity_in_100_nm_grains_W_per_m_K": 1.5, "conductivity_by_axis_within_one_100_nm_grain_W_per_m_K": {"a": 1.8, "b": 1.9, "c": 0.78}, "frequency_below_which_heat_is_carried_in_100_nm_grains_cm-1": {"50%": 53, "90%": 200}, "percent_of_heat_by_the_lowest_three_branches_in_100_nm_grains": 55, "lattice_thermal_diffusivity_mm2_per_s": 0.56, "isochoric_heat_capacity_MJ_per_m3_K": 2.97, "heat_carriers": {"median_free_path_nm": 5.8, "median_speed_km_per_s": 1.8, "median_lifetime_ps": 3.3, "percent_of_heat_capacity_that_carries_half_the_heat": 1.5}, "heat_carriers_along_the_best_direction": {"median_speed_km_per_s": 1.5, "median_lifetime_ps": 3.5, "percent_of_heat_capacity_that_carries_half_the_heat": 0.92}, "heat_carriers_along_the_worst_direction": {"median_speed_km_per_s": 1.1, "median_lifetime_ps": 4.3, "percent_of_heat_capacity_that_carries_half_the_heat": 0.59}, "frequency_below_which_heat_is_carried_cm-1": {"50%": 48, "90%": 175}, "percent_of_heat_by_frequency_cm-1": {"0 to 25": 18, "25 to 50": 34, "50 to 75": 19, "75 to 100": 10, "100 to 125": 4, "125 to 150": 2, "150 to 175": 2, "175 to 200": 1, "200 to 225": 2, "225 to 250": 2, "over 250": 5}, "percent_of_heat_by_branch": {"1": 17, "2": 25, "3": 18, "4": 5, "5": 5, "6": 2, "7 to 54": 28}, "modes_that_carry_the_most_heat": [{"branch": 3, "at": "q = (0, 1/5, 0)", "equivalent_wavevectors": 2, "frequency_cm-1": 34, "speed_km_per_s": 4.4, "lifetime_ps": 15, "percent_of_heat": 3.8}, {"branch": 2, "at": "q = (1/9, 0, 0)", "equivalent_wavevectors": 2, "frequency_cm-1": 16, "speed_km_per_s": 2.3, "lifetime_ps": 38, "percent_of_heat": 2.5}, {"branch": 3, "at": "q = (0, 1/5, 1/5)", "equivalent_wavevectors": 4, "frequency_cm-1": 37, "speed_km_per_s": 3.5, "lifetime_ps": 8.2, "percent_of_heat": 2.1}, {"branch": 3, "at": "q = (1/9, 0, 0)", "equivalent_wavevectors": 2, "frequency_cm-1": 36, "speed_km_per_s": 4.8, "lifetime_ps": 7.1, "percent_of_heat": 2.0}, {"branch": 2, "at": "q = (0, 1/5, 0)", "equivalent_wavevectors": 2, "frequency_cm-1": 17, "speed_km_per_s": 2.2, "lifetime_ps": 27, "percent_of_heat": 1.8}, {"branch": 3, "at": "q = (1/9, 0, −1/5)", "equivalent_wavevectors": 2, "frequency_cm-1": 36, "speed_km_per_s": 4.0, "lifetime_ps": 9.3, "percent_of_heat": 1.6}, {"branch": 2, "at": "q = (1/9, 1/5, 0)", "equivalent_wavevectors": 4, "frequency_cm-1": 23, "speed_km_per_s": 2.3, "lifetime_ps": 15, "percent_of_heat": 1.6}, {"branch": 2, "at": "q = (1/9, 1/5, −1/5)", "equivalent_wavevectors": 4, "frequency_cm-1": 24, "speed_km_per_s": 2.1, "lifetime_ps": 18, "percent_of_heat": 1.5}], "heat_capacity_weighted_anharmonic_linewidth_percent_of_frequency": 5.7, "cubic_forces_at_classical_thermal_displacements_percent_of_harmonic": 29, "four_phonon_percent_of_heat_carrying_phonons_scattering": 22, "tunnelling_percent_of_conductivity": 29}, "structure": {"cell": {"a": 5.18, "b": 9.058, "c": 10.263, "beta": 94.54}, "sites": [["Ni", "4e", 0, 0.3722, 0.25], ["Pd", "4a", 0, 0, 0], ["Ga", "4e", 0, 0.7057, 0.25], ["F", "8f", 0.1499, 0.4538, 0.8523], ["F", "8f", 0.1867, 0.1472, 0.8552], ["F", "8f", 0.2151, 0.2221, 0.3497]], "relaxed_in": "r²SCAN+U (U = 2.4 eV on Ni)", "starting_structure": "a calculated one from the Alexandria database"}, "ground_state": {"method": "r²SCAN+U", "program": "dft", "energy_above_hull_meV_per_atom": 139, "magnetic_order": "antiferromagnetic", "kind_of_order_is_decided_in_this_method": false}, "notes_on_the_results": {"notes": ["The conductivity would be 21% higher without four-phonon scattering, and 1% lower in the relaxation-time approximation.", "Our own correction for the longest sound waves, which phono3py's mesh samples poorly, gives 8% of the conductivity.", "The grains' walls are taken to scatter every phonon. The conductivity in grains includes 0.48 W/(m K) of tunnelling, which was calculated again with the walls' scattering added to the modes' widths. The values by axis within one grain include tunnelling.", "Tunnelling isn't calculated again for the mean values without four-phonon scattering and with one isotope of each element, but is held at 0.48 W/(m K).", "By the fitted force constants, the lowest optical mode at Γ is 46 cm⁻¹, moving the atoms mostly along a, with 47% of its kinetic energy on F (17% on F1 and 17% on F3), 31% on Ga and 22% on Ni; and the lowest mode of the waves that double the cell, at q = (0, 0, 1/2), is 23 cm⁻¹, with 38% of its kinetic energy on F (13% on F1 and 13% on F2), 23% on Ga, 20% on Pd and 19% on Ni. Under 40 cm⁻¹ the fit can be off by tens of cm⁻¹, and can hide a weak instability. A mode can be low because its atoms are heavy, so these shares needn't show which atom is held most loosely.", "At 600 K its phonons are strongly damped. Heat then also shifts their frequencies, which is left out, and can change the value by a third or more.", "A separate calculation of its harmonic spectrum, by frozen waves, found no imaginary mode at its own wavevectors.", "The remaining notes are on the crystal's structure and ground state.", "The crystal's relaxation began in space group P-31c with 18 atoms in the primitive cell, and didn't keep that symmetry.", "The magnetic order is undecided, since the lowest states are too close to rank with confidence.", "The gap depends on the order: in r²SCAN+U and on the same k-points, another state, with a net moment of 1.0 μB per formula unit, has a gap that is 0.08 eV narrower.", "The crystal has moments on Pd, which has no U, and in our tests on such compounds the gap in r²SCAN+U was typically a third of HSE06's."]}, "run_times": {"this_property": ["Drawing of randomly displaced supercells: 2 s on 4 vCPUs (Intel Xeon).", "r²SCAN+U single point, 44 runs (spin-polarised): from 50 s (144 atoms, 4 k-points) to 5.3 min (180 atoms, 9 k-points) on 16 vCPUs (AMD EPYC), summing to 87 min.", "PBEsol+U single point, 2 runs (36 atoms, 24 k-points, spin-polarised): 44 to 48 s each on 4 vCPUs (AMD EPYC).", "PBEsol+U single point (36 atoms, 90 k-points, spin-polarised): 27 s on 16 vCPUs (AMD EPYC).", "PBEsol+U search for the lowest filling of the orbitals (36 atoms, 6 k-points, spin-polarised, light settings): 2.4 min on 4 vCPUs (AMD EPYC).", "PBEsol+U relaxation (36 atoms, 24 k-points, spin-polarised, 7 steps): 38 s on 16 vCPUs (AMD EPYC).", "PBEsol+U single point with band energies, 2 runs (36 atoms, 90 k-points, spin-polarised): 31 s (bands at 15 k-points) and 51 s (bands at 74 k-points) on 16 vCPUs (AMD EPYC).", "PBEsol+U DFPT permittivity and Born charges with their ground state (36 atoms, 45 k-points, further k-points of its own for the field's response, spin-polarised): 1.8 min on 16 vCPUs (AMD EPYC).", "phono3py and FourPhonon, phonon Boltzmann transport with three-phonon scattering and randomly sampled four-phonon processes, after a fit of force constants to given forces (18 atoms, 450 three-phonon q-points): 6.5 min on 16 vCPUs (AMD EPYC).", "Together these used 26 vCPU-hours."]}}